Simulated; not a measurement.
{"formula": "Hf2CoP", "space_group": "P2_1/m", "property": "orbital make-up of the electronic states", "method": {"name": "r²SCAN, with Löwdin's projections of the states", "program": "our DFT code", "known_error": "In our tests on 61 crystals, our DFT code and VASP agreed within 0.05 eV on a centre and 1 point on a share nine times in ten, but another choice of orbitals often changes a share by 10 to 60% of itself, and typically moves a centre by 0.1 eV, or by 0.3 for an early metal's d and 0.7 for a metal's p."}, "notes": ["Our DFT code projects the states on free atoms' orbitals, made orthogonal by Löwdin's method, and our own script averages over energy, so counts and shares are approximate.", "A shell's centre is the mean energy of the middle 80% of its filled states, over all its element's atoms, and its marks are the means around their 10% and 90% points. Its count includes its share of the bonds, so a formally empty shell has one too.", "Energies are from the Fermi level, and states are counted down to −12 eV, or −17 for Hf 5d and P 3p. A shell may have gaps between its marks, so its centre is a mean and needn't be a level. Weight in a distant band can pull a mark far out, and the centre too.", "Densities of states are of both spins, and are converged to about 5%, except beside narrow peaks and in dips. Those at the Fermi level are averaged over about 0.1 eV, so beside a steep edge they take in its tail.", "The rest of the states lies in shells that aren't named, such as most elements' outer s, or in no orbital, as between the atoms. Most metals' empty p shells aren't projected on, so their neighbours' counts and shares take in part of that weight.", "These states are calculated without spin–orbit coupling, which would split Hf 5d.", "The remaining notes are on the crystal's structure and ground state.", "r²SCAN puts the magnetic metals Cr, Fe and Co too low in energy beside many of their compounds, so one that has been made can seem unstable, most of all where that element is among its competing phases."], "values": {"filled_shells": {"Hf 5d": {"electrons_per_atom": 3.1, "centre_eV": -2.39, "lower_mark_eV": -6.6, "upper_mark_eV": -0.4}, "Co 3d": {"electrons_per_atom": 7.9, "centre_eV": -1.85, "lower_mark_eV": -3.5, "upper_mark_eV": -0.7}, "P 3p": {"electrons_per_atom": 3.8, "centre_eV": -4.55, "lower_mark_eV": -6.4, "upper_mark_eV": -1.4}}, "states_at_the_fermi_level_per_eV_per_atom": 0.6, "mean_states_per_eV_per_atom_in_ranges_from_the_fermi_level": {"−1.5 to 0 eV": 0.94, "−0.3 to 0 eV": 0.78, "0 to 0.3 eV": 0.54, "0 to 1.5 eV": 0.53}, "shares_at_the_fermi_level_percent": {"Hf 5d": 52, "Co 3d": 31, "P 3p": 6, "the rest": 10}, "states_at_the_fermi_level_per_eV_per_atom_of_its_element": {"Hf 5d": 0.62, "Co 3d": 0.74, "P 3p": 0.15}}, "structure": {"cell": {"a": 5.156, "b": 3.573, "c": 7.373, "beta": 109.25}, "sites": [["Hf", "2e", 0.2039, 0.25, 0.4187], ["Hf", "2e", 0.7277, 0.25, 0.9363], ["Co", "2e", 0.1407, 0.25, 0.7887], ["P", "2e", 0.6382, 0.25, 0.289]], "relaxed_in": "r²SCAN", "starting_structure": "a calculated one from the Materials Project"}, "ground_state": {"method": "r²SCAN", "program": "our DFT code", "energy_above_hull_meV_per_atom": 22, "magnetic_order": "none"}, "notes_on_the_results": {"notes": ["Within 1.5 eV of the Fermi level the density of states, per eV and atom and averaged over about 0.1 eV, is highest (1.33) at the lower end of that range. Within 1.5 eV of the Fermi level it is lowest (0.40) at +1.40 eV."]}, "run_times": {"this_property": ["Our DFT code, r²SCAN single point with density of states (8 atoms, 350 k-points, 2,520-point k-mesh for the density of states): 31 s on 16 vCPUs (AMD EPYC)."]}}